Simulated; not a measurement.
{"formula": "CaTiO3", "space_group": "Pm-3m", "property": "core-level binding energy in X-ray photoemission", "of": {"line": "Ca 2p3/2"}, "method": {"name": "HSE06 without the valence electrons' spin–orbit coupling, with a core electron taken out of one atom in a supercell of 80 atoms, and the valence electrons relaxed (ΔSCF)", "program": "dft", "known_error": "In our tests without moments, this calculation in HSE06 missed 25 measured lines of B to Ti by 0.45 eV on average, mostly on the low side."}, "notes": ["The hole leaves the supercell charged. The DFT code adds 0.38 eV for its periodic images, with the electrons' permittivity of 5.6 that it gives in r²SCAN.", "Counted from the valence band's top, an energy tells as much of that top as of the atom's charge, and a spectrum that is counted from the Fermi level would lie higher.", "The energies are the calculation's own, with no measured line to set their scale. In the supercell, the DFT code's search for a lower state of the electrons was off. Satellites, vibrations and surfaces are left out.", "The remaining notes are on the crystal's structure and ground state.", "The gap in r²SCAN is typically 20 to 30% too narrow, by our tests."], "values": {"binding_energy_from_the_valence_band_top_eV": 344.38, "counted_from": "the valence band's top"}, "structure": {"cell": {"a": 3.852}, "sites": [["Ca", "1a", 0, 0, 0], ["Ti", "1b", 0.5, 0.5, 0.5], ["O", "3c", 0, 0.5, 0.5]], "relaxed_in": "r²SCAN", "starting_structure": "a calculated one from the Materials Project"}, "ground_state": {"method": "r²SCAN", "program": "dft", "energy_above_hull_meV_per_atom": 66, "magnetic_order": "none"}, "notes_on_the_results": {"notes": ["The same calculation in plain r²SCAN gives 347.48 eV. Part of that difference is the core's own, and alike in all of the element's crystals.", "The remaining notes are on the crystal's structure and ground state.", "The crystal lies 66 meV per atom above another structure of this formula, a measured one (COD 1567488) in space group Pnma."]}, "run_times": {"this_property": ["HSE06 single point (5 atoms, 128 k-points): 5 s on 16 vCPUs (AMD EPYC).", "r²SCAN DFPT permittivity and Born charges with their ground state (5 atoms, 500 k-points, 500-point k-mesh for the density and further k-points of its own for the field's response): 9 s on 4 vCPUs (AMD EPYC).", "pydefect, image-charge correction: 3 s on 4 vCPUs (Intel Xeon).", "HSE06 ΔSCF core-level binding energy from a ground state and a spin-polarised core-hole run (80 atoms, 2×2×2 k-mesh): 12 min on 16 vCPUs (AMD EPYC).", "r²SCAN single point (5 atoms, 128 k-points): 2 s on 4 vCPUs (AMD EPYC).", "r²SCAN ΔSCF core-level binding energy from a ground state and a spin-polarised core-hole run (80 atoms, 2×2×2 k-mesh): 31 s on 16 vCPUs (AMD EPYC).", "Together these used 3.4 vCPU-hours."]}}